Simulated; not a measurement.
{"formula": "CaPd3O4", "space_group": "Pm-3n", "property": "Bader charges", "method": {"name": "r²SCAN, with Bader's analysis of the density", "program": "our DFT code", "known_error": "In our tests on over 100 crystals, our DFT code's and VASP's mean charges of an element differed by 0.01 e in the median, and by about 0.3 e at most, in perchlorates, where our DFT code's match a calculation with all the electrons."}, "notes": ["A Bader charge is not an oxidation state: in a salt it's usually smaller, and in an alloy it also counts how the atoms share the space.", "Our own script averages the atoms' charges, and gives any maximum of the density on a bond between two like atoms of a non-metal or metalloid to those atoms.", "Electrons between the atoms, as in an electride, count as an atom's unless the density has a maximum there."], "caution": "The crystal's structure or ground state is in some doubt; see the notes after the results.", "structure": {"cell": {"a": 5.762}, "sites": [["Ca", "2a", 0, 0, 0], ["Pd", "6c", 0.25, 0, 0.5], ["O", "8e", 0.25, 0.25, 0.25]], "relaxed_in": "r²SCAN", "starting_structure": "a measured one from the Crystallography Open Database"}, "values": {"mean_charges_e": {"Ca": 1.59, "Pd": 0.83, "O": -1.02}, "mean_basin_volumes_Å3": {"Ca": 11.0, "Pd": 14.5, "O": 10.3}}, "ground_state": {"method": "r²SCAN", "program": "our DFT code", "energy_above_hull_meV_per_atom": 0, "magnetic_order": "none"}, "notes_on_the_results": {"notes": ["The remaining notes are on the crystal's structure and ground state.", "The ground state's bands, in r²SCAN, touch or overlap only slightly, and that functional can close a real gap."]}, "run_times": {"this_property": ["Our DFT code, r²SCAN single point with Bader charges (16 atoms, 500 k-points): 16 s on 4 vCPUs (AMD EPYC)."]}}